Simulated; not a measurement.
{"formula": "CaZrS3", "space_group": "Pnma", "property": "point defect", "of": {"defect": "Li on Ca's site"}, "method": {"name": "r²SCAN supercell at one k-point, searched from several starting structures in PBEsol, corrected for its size, and set against HSE06's band edges", "program": "VASP 6.6.1, with our DFT code for the band edges and the permittivity, and pydefect 0.10.1 for the correction", "known_error": "Twenty-four acceptors' levels were 0.26 eV from measured ones on average, and mostly too deep; formation energies were 0.5 eV off for Schottky and Frenkel pairs, nearly all in halides, and a like calculation of neutral oxygen vacancies was 0.8 eV off."}, "notes": ["Charges from +1 to −1 were calculated, in a supercell of 60 atoms whose images lie 9.6 Å apart. There, at one mean-value k-point, away from Γ, VASP relaxed ten defect structures with PBEsol, and then, with r²SCAN, the best at each charge that the defect held. A relaxation stops, often at its first step in the second functional, once it is predicted to gain under 4 meV more in the first or 8 meV in the second, and that gain is counted. One that runs out of steps may have up to 50 meV left. The size correction (after Kumagai and Oba) uses a static permittivity of 45 to 46 by axis.", "This Li has no valence electron left to give once the defect's charge is −1, so at +1 the further holes are on the host's atoms. Only the nearest neighbours are listed, so longer bonds may be left out.", "The remaining notes are on the crystal's structure and ground state.", "The gap in r²SCAN is typically 20 to 30% too narrow, by our tests."], "values": {"host_band_gap_eV": 2.03, "stable_charges": [1, -1], "transition_levels": [{"charges": "+1/-1", "above_valence_band_eV": 0.52, "below_conduction_band_eV": 1.51}], "formation_energy_with_fermi_level_at_valence_band_top_eV": {"+1": 0.77, "0": 1.65, "-1": 1.81}, "formation_energy_with_fermi_level_in_mid_gap_eV": 0.8, "growth_for_these_energies": {"favours_the_defect": "most", "chemical_potentials_from_elements_at_0_K_eV": {"Li": -2.36, "Ca": -4.65}, "in_equilibrium_with": ["the phases into which the crystal would decompose, in its place", "solid ZrS₂ from the Materials Project", "solid Ca₆ZrS₈ from our own calculations", "solid ZrS₃ from the Materials Project", "solid Li₂ZrS₃ (structure by analogy)"]}}, "structure": {"cell": {"a": 7.056, "b": 9.623, "c": 6.556}, "sites": [["Ca", "4c", 0.0921, 0.25, 0.4671], ["Zr", "4a", 0, 0, 0], ["S", "4c", 0.4648, 0.25, 0.6253], ["S", "8d", 0.1904, 0.5635, 0.683]], "relaxed_in": "r²SCAN", "starting_structure": "a calculated one from the Materials Project"}, "ground_state": {"method": "r²SCAN", "program": "our DFT code", "energy_above_hull_meV_per_atom": 29, "magnetic_order": "none"}, "notes_on_the_results": {"notes": ["Aligned by the mean electrostatic potential, HSE06's valence-band top lies 0.33 eV below r²SCAN's, and its conduction-band bottom 0.15 eV above r²SCAN's, whose gap is 1.55 eV with the supercell's settings. Unless it is said below, a deep level stays put while those edges move, so its depth changes by that edge's shift.", "The level (+1/−1) takes more than one electron at once (negative U), and there the charge 0 lies 0.36 eV higher.", "At a charge of −1, it has 3 S at 2.48 to 2.52 Å, where Ca had 8 S at 2.82 to 3.40 Å (of which 5 S are now 3.30 to 3.68 Å away), and lies 0.7 Å off the site. At a charge of +1, it has 5 S at 2.45 to 3.20 Å, where Ca had 8 S at 2.82 to 3.40 Å (of which 3 S are now 3.11 to 3.78 Å away), and lies 0.8 Å off the site, and 2 S atoms have moved 0.7 Å off their sites, and two S have formed a bond of 2.12 Å.", "These energies put the crystal 29 meV per atom above its competing phases of other formulas, which is within the functional's error, so it is taken as level with them, which narrows the chemical potentials' range or fixes them.", "The following capture's numbers are only for information, and aren't settled, since its level may in truth be shallow. At a charge of 0 the defect can capture an electron from the conduction-band bottom, which frees 1.86 eV. The atoms then move, by 4.3 amu^½ Å in mass-weighted distance, and give 0.65 eV to phonons, so the emission peaks at 1.21 eV. Of that relaxation, 0.15 eV is the correction for the cell's size, mostly for the ions' polarisation beyond it. The motion and its forces are only those within the cell. By the forces that set off that motion, the phonons' mean energy is 29 meV, and so the Huang–Rhys factor is 23. That makes the band 0.32 eV wide at half its height in the cold, and 0.45 eV at 300 K. The two states' parabolas cross 0.56 eV up, which is the classical barrier to capture without light. Any error in HSE06's gap passes into these energies. This capture is at the level (0/−1), 0.16 eV above the valence-band top and 1.86 eV below the conduction-band bottom. That isn't among the levels above, since the state at a charge of 0 misses being stable by 0.36 eV where it comes nearest. In that state, with one unpaired electron and 71% of the atoms' spin on two S, it has 5 S at 2.51 to 3.10 Å, where Ca had 8 S at 2.82 to 3.40 Å (of which 3 S are now 3.31 to 3.95 Å away), and lies 0.8 Å off the site.", "With the Fermi level less than 0.22 eV below the conduction-band bottom its energy is below zero, so it would form until it had pushed the Fermi level back."]}, "run_times": {"this_property": ["Our DFT code, r²SCAN single point (20 atoms, 24 k-points): 12 s on 4 vCPUs (AMD EPYC).", "Our DFT code, HSE06 single point with band energies (20 atoms, 24 k-points, bands at 5 k-points): 3.0 min on 16 vCPUs (AMD EPYC).", "Our DFT code, r²SCAN single point with band energies (20 atoms, 54 k-points, bands at 4 k-points): 20 s on 4 vCPUs (AMD EPYC).", "Our DFT code, r²SCAN DFPT Γ-point phonons, permittivity and Born charges with their ground state (20 atoms, 36 k-points, 210-point k-mesh for the density and further k-points of its own for the field's response): 2.6 min on 16 vCPUs (AMD EPYC).", "pydefect, finite-size charge corrections, 25 runs: 2 to 3 s each on 4 vCPUs (Intel Xeon), summing to 58 s.", "Its runs, timed or not, include those on the perfect crystal, and any on an element, but not those behind its hull of competing phases."]}}